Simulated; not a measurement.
{"reaction": "La(vinyl)3 → La(vinyl)2 + vinyl", "what": "Loss of vinyl from trivinyllanthanum as a radical, in the gas", "ligands": {"vinyl": "vinyl"}, "about": "Each species is calculated as one uncharged molecule in vacuum, in its lowest form found, whatever its form in a real solid, liquid or vapour. Molecules are chosen to fill series, and some have never been made.", "series": ["Loss of vinyl from M(vinyl)3 as a radical, in the gas", "Loss of X from LaX3 as a radical, in the gas", "Loss of vinyl from La(vinyl)Z2 as a radical, in the gas"], "method": {"program": "The DFT code, in Gaussian basis sets, with all electrons and scalar relativity (X2C).", "structures": "Shapes, conformers and spins were searched with the learned potential OrbMol-v2. The lowest few of each spin were then relaxed in PBE0-D3(BJ), which also gave the harmonic vibrations. That used x2c-TZVPPall on C and H, and the energies' basis on other atoms.", "energies": "Single points on those structures, each with a search for lower electronic states, in x2c-TZVPPall (quadruple zeta from K on) with added diffuse functions, and with no counterpoise correction. Open shells are unrestricted, and so is a singlet where that lowers it. Each species has the spin that is lowest in ωB97M-V, which is the main method. ωB97M(2) is a double hybrid. Its second-order term can fail badly for a partly filled d shell, above all in the first row.", "CCSD(T)": "On restricted Hartree–Fock orbitals, in x2c-TZVPPall, plus MP2's change on going to x2c-QZVPPall with added diffuse functions. Hf to Hg instead have cc-pwCVTZ-PP and cc-pwCVQZ-PP, with core potentials. The valence is correlated, with any shells just under it, and the rest is frozen. It isn't extrapolated to a complete basis.", "thermal_terms": "An ideal gas at 1 bar, of rigid rotors with PBE0-D3(BJ)'s unscaled harmonic vibrations. The entropy of modes under about 100 cm⁻¹ is damped by Grimme's formula. Only one conformer counts, so entropies and free energies of floppy molecules are rough. All the methods share these terms, and the spin–orbit shift.", "charges_and_bond_orders": "Intrinsic charges and spin populations come from the DFT code's own form of intrinsic atomic orbitals, and bond orders are Wiberg–Mayer indices in similar orbitals.", "spin_orbit_coupling": "Its shift is that of self-consistent two-component PBE0, in a triple-zeta basis with spin–orbit core potentials on heavy atoms. A light degenerate radical has its first-order lowering instead, and a free F, Cl or Br atom has its hydride's shift plus that lowering (an atom's from the DFT code's built-in PBE atom)."}, "check_against_measurements": "This reaction counts as unchecked, as the check had too few cases like it. On 30 measured transition metals' bond enthalpies (nearly all to F, Cl or methyl, and none of them to Zr or Hf), ωB97M-V is off by a mean of 18 kJ/mol (4.8%), and passes the marks that were set beforehand.", "check_of_the_search": "Of 139 random reactions that were searched again, with 2.5 times the effort and other random starts, 0 of 263 species and 2 of 32 saddles came out over 4 kJ/mol lower. The largest fall in a barrier was 41 kJ/mol (13%). The reaction enthalpies moved by a mean of 0.1 kJ/mol (0.04%). That leaves out 1 whose repeat hadn't ended.", "doubts": ["Some of these results are doubtful; see the notes after them."], "products_less_reactants": {"enthalpy_at_298_K_kJ_per_mol": {"ωB97M-V": 339.6, "PBE0-D3(BJ)": 313.9, "r²SCAN-D4": 302.1, "ωB97M(2)": 327.6, "CCSD(T)": 326.6}, "agreement": "The 5 values agree on its sign. They span 37 kJ/mol, or 11% of ωB97M-V's.", "its_parts_kJ_per_mol": {"ωB97M-V electronic energy": 346.5, "spin–orbit shift": 0.0, "PBE0-D3(BJ) zero-point energy": -7.4, "heating to 298 K": 0.5}, "PBE0-D3(BJ)_entropy_at_298_K_J_per_mol_K": 162, "ωB97M-V_Gibbs_energy_at_1_bar_kJ_per_mol": {"298 K": 291, "500 K": 256, "700 K": 222}, "D3(BJ)_dispersion's_part_of_PBE0's_value_kJ_per_mol": 8.0}, "the_broken_bond_in_PBE0-D3(BJ)": {"ligand": "vinyl", "distances_Å": {"La–C": 2.447}, "bond_order": 0.77, "relaxed_force_constant_N_per_m": 140, "ligand's_intrinsic_charge_e": -0.37, "ligand's_Bader_charge_e": -0.64, "electronic_energy_to_part_the_unrelaxed_fragments_kJ_per_mol": 352, "their_relaxation_afterwards_kJ_per_mol": {"the rest": -4, "the ligand": -28}}, "ceilings_on_the_rate": {"method": "A rough ceiling, as no path was searched: the equilibrium constant, times the rate at which the two products would rejoin if every collision of hard spheres 5 Å across did so, and at most kT/h. A barrier to rejoining, a change of spin or the need to line up makes the real rate lower, perhaps by powers of ten. It's the forward rate alone, in the high-pressure limit, so a small molecule at a reactor's pressure can be far slower, and a surface far faster. The rates aren't checked against measurements, and an error of 10 kJ/mol changes one 8-fold at 300 °C. The methods share their entropies, whose error can be tenfold too, and isn't in the spread.", "200 °C": {"log10_of_the_rate_per_s": {"ωB97M-V": -18.9, "PBE0-D3(BJ)": -16.1, "r²SCAN-D4": -14.8, "ωB97M(2)": -17.6, "CCSD(T)": -17.5}, "spread_across_methods_in_powers_of_ten": 4.1, "in_ωB97M-V": {"set_by": "the products' parting", "ΔH_kJ_per_mol": 338, "log10_of_the_prefactor_of_exp(−ΔH/RT)_per_s": 18.4}}, "300 °C": {"log10_of_the_rate_per_s": {"ωB97M-V": -12.4, "PBE0-D3(BJ)": -10.0, "r²SCAN-D4": -8.9, "ωB97M(2)": -11.3, "CCSD(T)": -11.2}, "spread_across_methods_in_powers_of_ten": 3.4, "in_ωB97M-V": {"set_by": "the products' parting", "ΔH_kJ_per_mol": 337, "log10_of_the_prefactor_of_exp(−ΔH/RT)_per_s": 18.3}}, "400 °C": {"log10_of_the_rate_per_s": {"ωB97M-V": -7.8, "PBE0-D3(BJ)": -5.8, "r²SCAN-D4": -4.8, "ωB97M(2)": -6.8, "CCSD(T)": -6.7}, "spread_across_methods_in_powers_of_ten": 2.9, "in_ωB97M-V": {"set_by": "the products' parting", "ΔH_kJ_per_mol": 335, "log10_of_the_prefactor_of_exp(−ΔH/RT)_per_s": 18.3}}}, "species": [{"species": "La(vinyl)3", "name": "trivinyllanthanum", "formula": "C6H9La", "spin": "singlet", "starts_relaxed": {"by the learned potential": 48, "by DFT, until clearly higher": 2}, "in_PBE0-D3(BJ)": {"bonds_to_the_centre": [{"ligand": "vinyl", "count": 2, "distances_Å": {"La–C": 2.447}, "bond_order": 0.77, "relaxed_force_constant_N_per_m": 140, "ligand's_intrinsic_charge_e": -0.37}, {"ligand": "vinyl", "count": 1, "distances_Å": {"La–C": 2.436}, "bond_order": 0.79, "relaxed_force_constant_N_per_m": 144, "ligand's_intrinsic_charge_e": -0.34}], "angles_degrees": {"C–La–C": [114, 115]}, "centre's_charge_e": {"intrinsic": 1.07, "Bader": 1.92}, "dipole_moment_D": 2.37, "highest_filled_level_eV": -6.38, "orbital_gap_eV": 5.0, "zero_point_energy_kJ_per_mol": 312.8, "entropy_at_298_K_J_per_mol_K": 447, "strongest_harmonic_infrared_bands_[cm⁻¹,km/mol]": [[442, 118], [456, 108], [920, 80], [2843, 202], [3140, 76]], "atoms_Å": "La 0.000 0.000 0.000; C -1.901 -1.948 -0.833; C -2.122 -1.195 0.241; H -0.992 -1.819 -1.465; H -2.529 -2.740 -1.239; H -3.043 -1.384 0.790; C 0.866 0.999 2.454; C 1.443 -0.098 1.960; H 0.096 1.572 1.893; H 1.068 1.480 3.410; H 2.204 -0.565 2.585; C 0.146 1.782 -2.225; C -0.214 2.215 -1.019; H 0.329 0.703 -2.431; H 0.298 2.370 -3.130; H -0.386 3.285 -0.917"}}, {"species": "La(vinyl)2", "name": "divinyllanthanum", "formula": "C4H6La", "spin": "doublet", "⟨S²⟩_in_ωB97M-V": 0.751, "starts_relaxed": {"by the learned potential": 32, "by DFT, until clearly higher": 3}, "in_PBE0-D3(BJ)": {"bonds_to_the_centre": [{"ligand": "vinyl", "count": 1, "distances_Å": {"La–C": 2.382}, "bond_order": 0.88, "relaxed_force_constant_N_per_m": 154, "ligand's_intrinsic_charge_e": -0.28}, {"ligand": "vinyl", "count": 1, "distances_Å": {"La–C": 2.399}, "bond_order": 0.87, "relaxed_force_constant_N_per_m": 154, "ligand's_intrinsic_charge_e": -0.31}], "angles_degrees": {"C–La–C": [113]}, "centre's_charge_e": {"intrinsic": 0.59, "Bader": 1.28}, "centre's_intrinsic_spin_population": 0.98, "dipole_moment_D": 1.8, "highest_filled_level_eV": -3.44, "orbital_gap_eV": 1.95, "zero_point_energy_kJ_per_mol": 209.2, "entropy_at_298_K_J_per_mol_K": 376, "strongest_harmonic_infrared_bands_[cm⁻¹,km/mol]": [[466, 97], [929, 64], [1027, 93], [1436, 66], [2879, 88]], "atoms_Å": "La 0.000 0.000 0.000; C -1.901 -1.076 -1.637; C -2.242 -0.696 -0.403; H -2.535 -1.551 -2.383; H -0.883 -0.908 -2.052; H -3.268 -0.874 -0.087; C 1.461 2.159 -1.079; C 0.980 1.180 -1.844; H 1.963 3.068 -1.404; H 1.368 2.138 0.027; H 1.086 1.282 -2.923"}}, {"species": "vinyl", "name": "vinyl radical", "formula": "C2H3", "smiles": "[CH]=C", "spin": "doublet", "⟨S²⟩_in_ωB97M-V": 0.762}], "notes_on_the_results": {"doubts": ["The DFT code warned of La(vinyl)2 in CCSD(T) (large singles), so that method's value is less sure."]}, "run_times": ["search over shapes, conformers and spins, with the learned potential OrbMol-v2, 3 runs (5 to 16 atoms): 14 to 153 s each on 4 vCPUs (AMD EPYC).", "PBE0-D3(BJ) relaxations and vibrations, in the DFT code (16 atoms): 449 s on 8 vCPUs (AMD EPYC).", "single points in four functionals, with PBE0's charges and bond orders, in the DFT code (16 atoms): 193 s on 8 vCPUs (AMD EPYC).", "PBE0-D3(BJ) relaxations and vibrations, in the DFT code, 2 runs (5 to 11 atoms): 19 to 1,205 s each on 4 vCPUs (AMD EPYC).", "single points in four functionals, with PBE0's charges and bond orders, in the DFT code, 2 runs (5 to 11 atoms): 16 to 585 s each on 4 vCPUs (AMD EPYC).", "PBE0 single points without and with spin–orbit coupling, in the DFT code (16 atoms): 13 s on 8 vCPUs (AMD EPYC).", "CCSD(T) in a triple-zeta basis, and MP2 in a quadruple-zeta one, in the DFT code, 2 runs (11 to 16 atoms): 351 to 939 s each on 16 vCPUs (AMD EPYC).", "PBE0 single points without and with spin–orbit coupling, in the DFT code, 2 runs (5 to 11 atoms): 5 to 91 s each on 4 vCPUs (AMD EPYC).", "CCSD(T) in a triple-zeta basis, and MP2 in a quadruple-zeta one, in the DFT code (5 atoms): 8 s on 4 vCPUs (AMD EPYC).", "PBE0-D3(BJ) single points of the two unrelaxed fragments, in the DFT code (11 atoms): 31 s on 4 vCPUs (AMD EPYC)."]}